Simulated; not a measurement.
{"formula": "YInSn2", "space_group": "I4/mmm", "property": "optical response and colour of a metal", "method": {"name": "r²SCAN", "program": "dft", "known_error": "In our tests on 21 metals, its reflectance near 633 nm missed the measured one by 4 percentage points in the median, but by 19 to 28 in copper, TiN and AuAl₂, and in an earlier test by 38 in VN."}, "notes": ["The spectrum is that of independent particles, without local fields or spin–orbit coupling. The free electrons' damping isn't calculated, but taken as 0.1 eV. The transitions between bands are smeared by 0.1 eV, and their lifetimes, which would smooth peaks and dips, are left out.", "A reflectance is a flat surface's at normal incidence, and the colour is that of its mirror reflection in daylight. They and ε are means over polarisations. The film is free-standing and has that mean ε, and the sunlight is AM1.5G. The sphere is far smaller than the wavelength, and a value for a range is a mean over photon energy.", "The lowest plasmon is taken as the first energy at which ε₁ rises through zero with an ε₂ under 2, or under 5 if that zero is sharp. The strongest peak of energy loss can lie far higher. Over 8 eV ε₁ often grazes zero, so the plasmon can be many eV wide, and another zero could have counted. Its energy hasn't been tested against measurement.", "The remaining notes are on the crystal's structure and ground state.", "r²SCAN puts grey tin, the reference for Sn, about 0.1 eV per atom too far below white tin, the metal (against the real difference in Mehl et al., arXiv:2010.07168). So a metal's formation energy can be about 0.1 eV too high for each Sn atom, as our fit to measured intermetallics also finds, with a wide scatter. That changes its energy above the hull only where elemental Sn is a competing phase."], "caution": "The crystal's structure or ground state is in some doubt; see the notes after the results.", "structure": {"cell": {"a": 4.547, "c": 9.834}, "sites": [["Y", "2a", 0, 0, 0], ["In", "2b", 0, 0, 0.5], ["Sn", "4d", 0, 0.5, 0.25]], "relaxed_in": "r²SCAN", "starting_structure": "a calculated one from the Alexandria database"}, "values": {"unscreened_plasma_energy_of_free_electrons_eV": 5.75, "least_unscreened_plasma_energy_over_polarisations_eV": 4.93, "polarisation_of_plasmon_and_onset": "across c", "lowest_plasmon_eV": 13.15, "interband_onset_eV": null, "reflectance_percent": {"450 nm": 72, "550 nm": 74, "633 nm": 73, "650 nm": 71}, "permittivity_at_633_nm": {"ε1": -16, "ε2": 42}, "interband_ε2": {"0.5 eV": 67, "0.75 eV": 54, "1 eV": 51, "1.25 eV": 47, "1.5 eV": 41, "2 eV": 39, "3 eV": 14, "5 eV": 5.4}, "plasmonic_quality_−ε1/ε2_at_633_nm": 0.38, "colour_CIELAB": {"L*": 89, "a*": -1, "b*": 2, "C*": 2}, "sunlight_absorbed_by_an_opaque_piece_percent": 28, "daylight_through_a_10_nm_film_percent": 12, "width_of_hyperbolic_range_eV": 0.0, "absorption_of_a_small_sphere_in_water_um2_per_um3": {"400 to 700 nm": 9.3, "700 to 1350 nm": 3.0}, "mean_interband_ε2_from_800_to_2500_nm": 51}, "ground_state": {"method": "r²SCAN", "program": "dft", "energy_above_hull_meV_per_atom": 51, "magnetic_order": "none"}, "notes_on_the_results": {"notes": ["The free electrons' plasma energy is 5.75 eV (6.1 across c and 4.9 along c). The plasmon is given for light polarised across c, where the crystal conducts best. With the transitions between bands, the lowest plasmon lies at 13.15 eV, where that polarisation's ε₁ rises through zero and ε₂, with the free electrons' part, is 0.16.", "For light polarised across c, the ε₂ of the transitions between bands is already over 1 at 0.3 eV, the lowest energy that is looked at, so no onset is given. A clear window, in which it stays under 1 just above the plasmon, is looked for only where the plasmon lies under 5 eV.", "At 633 nm, depending on the polarisation, it reflects 74% across c and 69% along c, a contrast of 6 points by the unrounded values.", "The absorption of a small sphere of it in water has no strong, clear peak between 0.5 and 5 eV, but rises to 78 μm² per μm³ by 5 eV. The sphere's plasmon needs ε₁ near −3.5 and a small ε₂.", "From 0.81 eV to 1.92 eV, ε₁ is negative for one polarisation and positive for another. But to count as hyperbolic it has to be larger in size than ε₂ in both, and no such range is 0.05 eV wide. Within that stretch it comes nearest at 1.52 eV, where ε is −16 + 44i across c and 7.6 + 40i along c.", "The remaining notes are on the crystal's structure and ground state.", "Another structure of this formula, one from Alexandria in space group P4/mmm, lies 14 meV per atom below the crystal."]}, "run_times": {"this_property": ["r²SCAN single point with independent-particle optics (4 atoms, 600 k-points, 61 bands, k·p interpolation between the k-points): 41 s on 4 vCPUs (AMD EPYC)."]}}